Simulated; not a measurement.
{"material": "amorphous SiO₂/largely crystalline HfO₂ with an oxide layer of 50% Al and 50% Tm", "family": "dipole layers between amorphous silica and largely crystalline hafnia", "design": {"dopant": "Tm", "codopant": "Al", "share": 50}, "added_cations_1e14_per_cm2": {"Al": 3.63, "Tm": 3.63}, "method": "Learned potentials made this structure. NEP89 quenched the two films, and PET-MAD relaxed them, and then, with every mass set to 25 u, melted the middle of the stack at 5000 K, held it at 3200 K for 4.5 ps, cooled it to 1400 K in 9 ps and then to 100 K, and relaxed it. r²SCAN in our DFT code at 500 eV (PAW, Γ point, dipole correction) then relaxed it for up to 12 steps, towards 0.12 eV/Å. Atoms tagged 0 stayed where the potentials put them, and those tagged 2 moved as one body. The undoped stacks' and crystalline oxides' values were calculated beforehand in our DFT code, with the same PAW files. A threshold shift is the vacuum step of a blank, which is the same stack with a layer of HfO₂, less this stack's. The learned potential is poor for open 4f shells, so it melted Lu in place of Tm, and only the DFT relaxation tells the two apart. There Tm is trivalent, with its 4f electrons held in the core, so their levels are left out of the gap.", "check_against_measurements": "This method missed its check: for six elements, differences between mean shifts were 0.32 V off, where 0.25 was allowed and predicting no change gives 0.44. That supports a large change's direction, and not its size. The other quantities are unchecked. Measured with Al alone, in other stacks: +40 mV for each 10¹⁴/cm² (Suarez-Segovia et al., IEEE Electron Device Letters), and +0.12 V for 0.56 nm of its oxide (Zheng et al., IEEE Transactions on Electron Devices, 2022). No measured shift was compared for Tm.", "limits": "There is no silicon channel, gate metal or fixed charge, and the layer was put at the interface by hand. The potentials have no explicit long-range electrostatics. PET-MAD's energies favour large dipoles more than r²SCAN's do, so it probably exaggerates differences between layers. The slab's free faces can set its gap. The melt's height is fixed by an assumed volume for each oxide, which the added thickness mostly repeats.", "note": "This is one small glass. Its step scatters from glass to glass by 0.6 to 1.2 V, depending on the layer, so only the mean of many is a prediction. A state's shares are as our DFT code divides it among the atoms, and another division would give other shares.", "caution": "Some of these results are doubtful; see the notes after them.", "zero_of_the_shifts": "The blank only adds HfO₂ to HfO₂, which should shift nothing, yet its vacuum step lies 0.26 ± 0.05 V from that of the stack with no layer, for an unknown cause. So the zero of these shifts is unsure by about that much, and those from the blank were mostly more negative than the measured ones. This layer's mean shift is negative from the blank and positive from the stack with no layer, so the calculation doesn't show which way it moves a threshold.", "threshold_shift_of_all_cells_V": {"mean": -0.088, "standard_error": 0.086, "cells": 127, "mean_from_the_stack_with_no_layer": 0.173}, "r2SCAN": {"vacuum_step_hafnia_less_silica_eV": -0.118, "slab_gap_eV": 3.364, "highest_filled_state_shares": {"O": 0.94, "Si": 0.05, "Hf": 0.0, "Tm": 0.0, "Al": 0.01}, "lowest_empty_state_shares": {"O": 0.59, "Si": 0.4, "Hf": 0.0, "Tm": 0.0, "Al": 0.0}, "threshold_shift_V": -1.737, "largest_force_left_eV_per_angstrom": 0.095, "dopants": {"Al": {"effective_coordination_number": 4.44, "oxygen_bond_angstrom": 1.815, "share_of_its_oxygens_on_Si": 0.67, "share_of_its_oxygens_on_Hf": 0.53}, "Tm": {"effective_coordination_number": 5.63, "oxygen_bond_angstrom": 2.217, "share_of_its_oxygens_on_Si": 0.29, "share_of_its_oxygens_on_Hf": 0.9}}, "Si_O_Si_bridges": 38, "oxygens_on_one_Si": 20, "O_O_bonds": 0}, "structure_from_the_learned_potentials": {"cell_angstrom": [10.5, 10.5, 29.0], "elements": "O O O O O O O O O O Si O O Si O Si O Si Si Si O O Si O Si Si O O O O O O O O O Si Si Si Si O O O O Si Si Si Si O O O O O O Si O Si Si Si O Si Si O O O Si O O O O O O O Hf O O Hf O O O Hf Hf O Hf O Hf Hf Hf Hf O Hf O O Hf O O O Hf Hf Hf O O O O O O O O O O O O Hf Hf O Hf Hf O O O Hf O O Hf O O O O O Hf O O O O O O Hf O O Hf O O O O Hf O O O Tm O Tm O Al O O O Al Al O O Tm Tm O O Al", "tags": "00000010100110011001011100111000000101111111001101010010101110101011111111121122221111221121212211222221111222121122121111112121212212212211222211111111111111111111", "positions_angstrom": [[5.554, 1.892, 6.281], [6.562, 4.452, 5.772], [10.26, 9.547, 7.718], [0.335, 1.472, 8.837], [4.855, 10.169, 7.645], [3.696, 0.195, 5.304], [4.265, 0.028, 14.638], [0.95, 10.071, 5.391], [7.527, 2.711, 12.362], [6.982, 8.707, 7.746], [5.445, 3.518, 6.575], [10.47, 7.461, 17.998], [0.816, 0.91, 11.87], [2.313, 3.588, 6.208], [0.058, 5.784, 7.983], [4.333, 6.418, 9.581], [0.779, 4.616, 10.205], [0.138, 5.9, 6.369], [1.889, 1.726, 8.44], [1.255, 7.979, 18.857], [4.656, 7.613, 8.55], [2.847, 5.84, 8.892], [4.502, 6.176, 15.083], [5.613, 2.116, 13.719], [2.177, 0.62, 5.764], [10.296, 10.442, 9.046], [3.513, 1.116, 12.222], [8.285, 4.318, 15.266], [6.376, 0.147, 12.342], [8.821, 9.131, 5.687], [3.919, 3.954, 6.117], [5.776, 3.847, 8.165], [0.394, 7.495, 6.019], [2.238, 0.575, 7.373], [6.264, 9.827, 5.505], [6.768, 9.356, 11.406], [7.304, 8.705, 6.132], [2.167, 1.66, 11.466], [1.308, 5.39, 9.014], [0.582, 5.833, 12.295], [8.842, 1.306, 10.434], [5.763, 5.634, 9.729], [3.974, 6.835, 11.09], [0.743, 4.193, 12.028], [7.601, 5.665, 6.215], [6.919, 4.729, 8.969], [8.573, 2.79, 11.005], [1.194, 4.589, 19.689], [7.612, 5.646, 7.837], [2.052, 1.436, 17.67], [9.173, 5.46, 5.768], [8.333, 9.305, 11.275], [2.057, 3.175, 7.756], [10.387, 9.056, 6.175], [0.063, 9.594, 10.292], [5.102, 0.3, 6.161], [5.068, 6.856, 12.335], [5.566, 8.991, 8.511], [2.094, 3.275, 11.752], [7.154, 1.241, 13.256], [4.152, 1.371, 13.68], [7.103, 7.134, 5.678], [4.339, 7.105, 13.752], [1.957, 2.213, 5.342], [10.004, 6.431, 13.362], [1.336, 4.87, 5.858], [5.921, 9.497, 9.986], [8.533, 5.788, 12.97], [9.802, 3.48, 11.724], [10.005, 8.013, 13.646], [2.638, 1.572, 9.843], [7.853, 3.844, 9.933], [2.685, 0.471, 16.047], [1.145, 9.559, 19.202], [8.327, 7.034, 19.84], [1.267, 7.236, 22.163], [8.941, 9.484, 16.431], [7.429, 0.94, 14.876], [8.267, 5.87, 23.639], [10.017, 4.571, 23.268], [4.769, 1.986, 22.166], [4.769, 5.867, 23.635], [9.923, 5.657, 19.541], [8.272, 1.725, 20.087], [8.315, 3.004, 18.461], [7.158, 4.553, 13.503], [6.515, 9.819, 23.265], [6.52, 4.574, 23.266], [8.429, 6.871, 16.503], [8.064, 8.287, 17.925], [6.516, 8.347, 21.873], [2.673, 7.303, 18.4], [1.266, 1.985, 22.168], [6.372, 9.448, 17.657], [1.266, 8.676, 23.688], [8.265, 0.618, 23.643], [9.556, 0.474, 15.044], [10.072, 0.49, 19.601], [10.015, 9.821, 23.266], [3.018, 3.096, 21.882], [10.017, 3.097, 21.88], [8.264, 8.676, 23.685], [4.77, 3.427, 23.693], [9.921, 1.801, 18.131], [8.401, 9.77, 19.362], [4.853, 1.713, 19.872], [4.723, 6.961, 19.952], [4.764, 0.617, 23.638], [10.017, 8.346, 21.876], [3.017, 8.348, 21.876], [4.407, 1.67, 16.72], [8.266, 7.235, 22.161], [3.112, 5.48, 19.578], [6.077, 5.532, 15.122], [4.766, 7.235, 22.162], [3.018, 4.571, 23.268], [1.222, 1.714, 20.067], [1.268, 5.866, 23.636], [6.143, 8.018, 12.083], [4.658, 8.143, 18.119], [6.433, 6.978, 18.055], [1.21, 3.856, 16.2], [6.536, 5.666, 19.582], [4.839, 9.623, 19.648], [8.268, 3.428, 23.693], [3.493, 9.678, 17.349], [10.014, 5.818, 21.681], [4.918, 4.503, 19.778], [8.267, 1.984, 22.168], [2.942, 2.135, 14.548], [1.266, 3.424, 23.696], [3.009, 0.569, 21.682], [0.92, 10.084, 15.436], [3.017, 5.82, 21.682], [10.013, 0.568, 21.683], [1.161, 3.2, 18.094], [4.766, 8.675, 23.689], [6.514, 0.569, 21.682], [6.48, 0.302, 19.525], [3.064, 4.069, 18.133], [1.264, 0.616, 23.64], [6.519, 5.819, 21.678], [6.52, 3.098, 21.879], [3.015, 9.822, 23.266], [8.238, 4.445, 19.922], [6.826, 4.399, 17.728], [9.8, 4.375, 17.934], [5.883, 0.396, 16.147], [10.395, 5.87, 14.888], [4.964, 3.06, 18.126], [8.89, 0.648, 13.102], [10.153, 4.031, 15.205], [4.395, 7.096, 16.384], [1.05, 7.045, 20.158], [0.801, 3.812, 13.728], [2.267, 3.764, 14.771], [7.397, 5.461, 16.343], [6.802, 1.636, 17.948], [3.518, 4.924, 14.945], [3.054, 0.413, 19.395], [10.294, 7.887, 15.734], [9.834, 2.266, 15.467], [5.766, 5.399, 12.442], [9.658, 0.033, 11.59]]}, "structure_after_r2SCAN": {"cell_angstrom": [10.5, 10.5, 29.0], "elements": "O O O O O O O O O O Si O O Si O Si O Si Si Si O O Si O Si Si O O O O O O O O O Si Si Si Si O O O O Si Si Si Si O O O O O O Si O Si Si Si O Si Si O O O Si O O O O O O O Hf O O Hf O O O Hf Hf O Hf O Hf Hf Hf Hf O Hf O O Hf O O O Hf Hf Hf O O O O O O O O O O O O Hf Hf O Hf Hf O O O Hf O O Hf O O O O O Hf O O O O O O Hf O O Hf O O O O Hf O O O Tm O Tm O Al O O O Al Al O O Tm Tm O O Al", "tags": "00000010100110011001011100111000000101111111001101010010101110101011111111121122221111221121212211222221111222121122121111112121212212212211222211111111111111111111", "positions_angstrom": [[5.554, 1.892, 6.281], [6.562, 4.452, 5.772], [10.26, 9.547, 7.718], [0.335, 1.472, 8.837], [4.855, 10.169, 7.645], [3.696, 0.195, 5.304], [4.091, 0.115, 14.668], [0.95, 10.071, 5.391], [7.416, 2.634, 12.305], [6.982, 8.707, 7.746], [5.445, 3.518, 6.575], [10.136, 7.513, 18.043], [0.73, 0.879, 11.848], [2.313, 3.588, 6.208], [0.058, 5.784, 7.983], [4.323, 6.417, 9.576], [0.756, 4.708, 10.256], [0.138, 5.9, 6.369], [1.889, 1.726, 8.44], [0.93, 8.047, 18.881], [4.656, 7.613, 8.55], [2.844, 5.834, 8.876], [4.286, 6.216, 15.11], [5.484, 2.191, 13.702], [2.177, 0.62, 5.764], [10.296, 10.442, 9.046], [3.411, 1.161, 12.247], [8.006, 4.197, 15.313], [6.247, 0.091, 12.357], [8.821, 9.131, 5.687], [3.919, 3.954, 6.117], [5.776, 3.847, 8.165], [0.394, 7.495, 6.019], [2.238, 0.575, 7.373], [6.264, 9.827, 5.505], [6.684, 9.3, 11.431], [7.304, 8.705, 6.132], [2.064, 1.677, 11.476], [1.3, 5.411, 9.031], [0.292, 5.818, 12.327], [8.774, 1.244, 10.383], [5.759, 5.637, 9.733], [3.901, 6.839, 11.068], [0.593, 4.198, 12.049], [7.601, 5.665, 6.215], [6.919, 4.729, 8.969], [8.49, 2.722, 10.972], [0.875, 4.658, 19.735], [7.612, 5.646, 7.837], [1.758, 1.492, 17.665], [9.173, 5.46, 5.768], [8.249, 9.264, 11.304], [2.057, 3.175, 7.756], [10.387, 9.056, 6.175], [-0.012, 9.563, 10.282], [5.102, 0.3, 6.161], [4.941, 6.831, 12.352], [5.566, 8.991, 8.511], [1.956, 3.282, 11.785], [7.059, 1.19, 13.222], [3.998, 1.452, 13.715], [7.103, 7.134, 5.678], [4.204, 7.135, 13.757], [1.957, 2.213, 5.342], [9.66, 6.341, 13.377], [1.336, 4.87, 5.858], [5.881, 9.479, 9.996], [8.248, 5.579, 12.99], [9.734, 3.397, 11.653], [9.603, 7.922, 13.672], [2.596, 1.594, 9.865], [7.821, 3.793, 9.898], [2.439, 0.525, 16.063], [0.821, 9.628, 19.221], [8.03, 7.105, 19.898], [0.939, 7.32, 22.2], [8.66, 9.476, 16.439], [7.253, 0.926, 14.844], [7.939, 5.954, 23.675], [9.689, 4.654, 23.304], [4.442, 2.07, 22.202], [4.442, 5.951, 23.672], [9.613, 5.72, 19.586], [7.959, 1.802, 20.124], [8.011, 3.074, 18.511], [6.833, 4.381, 13.551], [6.187, 9.903, 23.302], [6.192, 4.658, 23.302], [8.109, 6.861, 16.565], [7.77, 8.339, 17.972], [6.188, 8.431, 21.91], [2.345, 7.387, 18.399], [0.938, 2.069, 22.204], [6.079, 9.54, 17.71], [0.938, 8.76, 23.725], [7.937, 0.701, 23.679], [9.361, 0.424, 15.063], [9.746, 0.56, 19.638], [9.687, 9.905, 23.302], [2.69, 3.18, 21.918], [9.69, 3.181, 21.916], [7.936, 8.76, 23.722], [4.443, 3.511, 23.729], [9.597, 1.85, 18.151], [8.093, 9.844, 19.384], [4.54, 1.789, 19.887], [4.364, 7.04, 19.993], [4.436, 0.701, 23.674], [9.689, 8.43, 21.912], [2.689, 8.432, 21.912], [4.14, 1.734, 16.739], [7.939, 7.319, 22.197], [2.787, 5.558, 19.623], [5.82, 5.489, 15.145], [4.438, 7.319, 22.198], [2.69, 4.654, 23.304], [0.904, 1.791, 20.081], [0.94, 5.95, 23.673], [6.064, 7.95, 12.094], [4.353, 8.217, 18.158], [6.125, 7.114, 18.181], [0.949, 3.878, 16.222], [6.224, 5.747, 19.632], [4.522, 9.7, 19.685], [7.94, 3.512, 23.729], [3.221, 9.758, 17.361], [9.686, 5.902, 21.717], [4.603, 4.591, 19.807], [7.939, 2.068, 22.204], [2.768, 2.21, 14.55], [0.939, 3.508, 23.732], [2.682, 0.653, 21.718], [0.696, 10.043, 15.454], [2.689, 5.904, 21.718], [9.685, 0.652, 21.719], [0.856, 3.254, 18.137], [4.439, 8.759, 23.726], [6.186, 0.653, 21.718], [6.153, 0.374, 19.557], [2.741, 4.136, 18.184], [0.936, 0.7, 23.676], [6.191, 5.903, 21.715], [6.192, 3.182, 21.915], [2.688, 9.906, 23.303], [7.923, 4.521, 19.962], [6.529, 4.486, 17.765], [9.507, 4.426, 17.975], [5.686, 0.487, 16.184], [10.057, 5.805, 14.911], [4.664, 3.153, 18.144], [8.77, 0.616, 13.085], [9.905, 3.979, 15.2], [4.17, 7.144, 16.406], [0.75, 7.123, 20.191], [0.606, 3.812, 13.739], [2.035, 3.806, 14.817], [7.167, 5.413, 16.331], [6.51, 1.718, 17.972], [3.242, 5.011, 14.975], [2.734, 0.495, 19.416], [9.986, 7.827, 15.751], [9.685, 2.212, 15.438], [5.533, 5.327, 12.467], [9.567, -0.006, 11.578]]}, "notes_on_the_results": {"known_limit": "Where our DFT code holds a lanthanide's 4f shell in the core, it uses pslibrary's PAW files with an added f projector. That projector was set by agreement with VASP, so a repeat in VASP isn't wholly independent. "}, "run_times": ["melt and quench of 2 cells with the learned potential PET-MAD, 64 runs (164 atoms): 3,037 to 5,929 s each on 4 vCPUs (AMD EPYC, Intel Xeon).", "r²SCAN relaxation in our DFT code, 127 runs (164 atoms): 94 to 840 s each on 16 vCPUs (AMD EPYC, Intel Xeon).", "HSE06 single point in our DFT code, 4 runs (164 atoms): 530 to 1,198 s each on 16 vCPUs (AMD EPYC, Intel Xeon)."]}